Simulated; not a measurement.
{"formula": "Ag2CdGeTe4", "space_group": "I-4", "property": "surface energy and band edges", "of": {"face": "(1 0 3)", "terminations": ["half a plane of Te, with Ge at 0.41 Å, Te at 0.85 Å and Cd at 1.28 Å beneath it as cut", "half a plane of Te, with Ag at 0.46 Å beneath it as cut"]}, "method": {"name": "r²SCAN+rVV10 on a slab", "program": "dft"}, "notes": ["The cut leaves half of one plane on each side, and a face that ends in a whole plane can have very different values.", "The cut breaks 4.1 Ag–Te (2.75 to 2.80 Å), 2.1 Cd–Te (2.81 Å) and 2.1 Ge–Te (2.61 Å) bonds per nm², for the two new faces together.", "The slab's two sides differ, so its energy and stress are their means, and any pair of numbers is in the order of the terminations.", "The slab is bare and stoichiometric. A learned potential (PET-OMat) chose its cut.", "The values leave out spin–orbit coupling.", "The remaining notes are on the crystal's structure and ground state.", "The ground state's two gaps alone don't show whether spin–orbit coupling has inverted the bands.", "r²SCAN+rVV10 puts Cu's and Ag's filled d levels too high, so such a compound's gap is typically 0.6 to 1.1 eV too narrow, and can close.", "With spin–orbit coupling a gap in r²SCAN+rVV10 is usually too narrow, unless the bands are inverted, so it needn't be nearer the real one than the gap without."], "caution": "Some of these results are doubtful; see the notes after them.", "structure": {"cell": {"a": 6.387, "c": 12.422}, "sites": [["Ag", "2a", 0, 0, 0], ["Ag", "2c", 0, 0.5, 0.25], ["Cd", "2b", 0, 0, 0.5], ["Ge", "2d", 0, 0.5, 0.75], ["Te", "8g", 0.2334, 0.2579, 0.8699]], "relaxed_in": "r²SCAN+rVV10", "starting_structure": "a calculated one, made by putting other elements into a structure from the Materials Project or the Crystallography Open Database and relaxing it with the learned potential PET-OMat", "slab": {"atoms": 80, "thickness_A": 17.4, "surface_cell": {"a": 11.86, "b": 12.77, "gamma": 74.4}}}, "values": {"mean_surface_energy_J_per_m2": null, "ionisation_energy_eV": null, "electron_affinity_eV": null}, "ground_state": {"method": "r²SCAN+rVV10", "program": "dft", "energy_above_hull_meV_per_atom": 6, "magnetic_order": "none"}, "notes_on_the_results": {"notes": ["As cut, the slab has an electric field inside, from a polar cut or from charge that passes between its sides, and it wasn't relaxed. Another termination of this face needn't have one. Such a field tilts a slab's levels, and makes its energy depend on its thickness. So its figures are unreliable, and none is given as a value."], "on_the_method": {"known_error": "None applies, since it gives no value."}}, "run_times": {"this_property": ["The learned potential PET-OMat, first guess at the structure, which DFT may not use (8 atoms): 11 s on 4 vCPUs (AMD EPYC).", "The learned potential PET-OMat, screening and relaxations of candidate slabs, 5 runs (at most 128 atoms): from 67 s (1 face) to 6.1 min (14 faces) on 16 vCPUs, summing to 13 min.", "r²SCAN+rVV10 single point, 37 runs: from 15 s (24 atoms, 6 k-points, cell with vacuum) to 6.6 min (80 atoms, 25 k-points, cell with vacuum) on 16 vCPUs (AMD EPYC), summing to 65 min.", "r²SCAN+rVV10 single point, 9 runs: from 22 s (8 atoms, 120 k-points) to 9.4 min (16 atoms, 432 k-points) on 4 vCPUs, summing to 27 min.", "r²SCAN+rVV10 relaxation in a fixed cell, 9 runs (cell with vacuum): from 45 s (24 atoms, 9 k-points, 6 steps) to 4.3 min (80 atoms, 6 k-points, 8 steps) on 16 vCPUs (AMD EPYC), summing to 16 min.", "HSE06 single point with band energies (8 atoms, 75 k-points, bands at 1 k-point): 27 s on 16 vCPUs (AMD EPYC).", "HSE06 single point (8 atoms, 75 k-points): 47 s on 16 vCPUs (AMD EPYC).", "r²SCAN+rVV10 single point with band energies (8 atoms, 75 k-points, bands at 1 k-point): 12 s on 4 vCPUs (AMD EPYC).", "r²SCAN+rVV10 single point with band energies, 3 runs (cell with vacuum): from 1.7 min (40 atoms, 15 k-points, bands at 17 k-points) to 5.0 min (80 atoms, 12 k-points, bands at 12 k-points) on 16 vCPUs (AMD EPYC), summing to 8.5 min.", "HSE06 single point, 3 runs (24 atoms, cell with vacuum): from 1.7 min (6 k-points) to 2.5 min (9 k-points) on 16 vCPUs (AMD EPYC), summing to 6.1 min.", "Together these used 31 vCPU-hours.", "These runs were for 10 cuts of its faces together."]}}